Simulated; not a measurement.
{"formula": "KPb2Cl5", "space_group": "P2_1/c", "property": "the elastic constants, and the bulk, shear and Young's moduli", "method": {"name": "small strains, starting from the crystal as relaxed in SCAN", "program": "VASP 6.6.1", "run_in": "SCAN", "as_run": ["VASP strained the relaxed crystal, in SCAN."], "by_quantity": ["bulk modulus: SCAN, Hill's mean"], "in_general": "The cell is strained slightly along each independent direction, its atoms are relaxed, and the elastic constants are read from the stresses, in the ground state's own method and magnetic order. The moduli are Hill's means for a dense polycrystal at 0 K. They say how a perfect crystal gives at first, and nothing of when it yields or breaks. Our DFT code, VASP or ABINIT gives the forces and stresses, and our own scripts fit the constants to them. Outside our DFT code they also relax the atoms, and they correct VASP's stress for its cutoff."}, "notes": ["VASP strained the relaxed crystal, in SCAN."], "caution": "Some of these results are doubtful; see the notes after them.", "values": {"bulk_modulus_in_GPa": 25, "shear_modulus_in_GPa": 12, "Young's_modulus_in_GPa": 32}, "structure": {"cell": {"a": 8.828, "b": 7.963, "c": 12.465, "beta": 89.81}, "sites": [["K", "4e", 0.01, 0.0482, 0.3289], ["Pb", "4e", 0.2443, 0.5685, 0.4948], ["Pb", "4e", 0.5109, 0.0031, 0.3249], ["Cl", "4e", 0.0398, 0.177, 0.0836], ["Cl", "4e", 0.2654, 0.6901, 0.7218], ["Cl", "4e", 0.2658, 0.152, 0.8112], ["Cl", "4e", 0.2739, 0.5404, 0.9996], ["Cl", "4e", 0.4586, 0.1649, 0.0996]], "relaxed_in": "SCAN", "starting_structure": "a measured one from the Crystallography Open Database"}, "notes_on_the_results": {"notes": ["Elastic constants in GPa (atoms relaxed under strains of about 1%, x along a and y in the plane of a and b): C₁₁ = 48.8, C₁₂ = 19.9, C₁₃ = 21.0, C₂₂ = 27.7, C₂₃ = 15.4, C₃₃ = 46.6, C₄₄ = 13.6, C₅₅ = 14.4, C₆₆ = 14.1, C₁₅ = 2.0, C₂₅ = 1.5, C₃₅ = 1.6, C₄₆ = 1.3.", "A polycrystal, by Hill's mean: bulk modulus 24.9 GPa, shear modulus 12.5 GPa, Young's modulus 32.0 GPa, Poisson's ratio 0.29.", "The constants are rough, as a strained cell's atoms didn't fully settle."], "on_the_method": {"caveats": ["The constants are rough, as a strained cell's atoms didn't fully settle."]}}, "run_times": {"this_calculation": ["The learned potential PET-OMat, finite-difference Hessian to precondition DFT's relaxation, 9 runs (32 atoms): 11 to 14 s each on 4 vCPUs (AMD EPYC), summing to 1.9 min.", "VASP, SCAN relaxation in a fixed cell for the elastic constants, 5 runs (32 atoms, 24 k-points): from 45 min (14 steps) to 88 min (18 steps) on 16 vCPUs (AMD EPYC), summing to 6.2 h.", "VASP, SCAN relaxation in a fixed cell for the elastic constants, 2 runs (32 atoms, 24 k-points): 97 min (20 steps) and 2.4 h (25 steps) on 32 vCPUs (AMD EPYC).", "VASP, SCAN relaxation in a fixed cell for the elastic constants, unconverged, 2 runs (32 atoms, 24 k-points, 26 steps): 1.9 to 2.1 h each on 32 vCPUs (Intel Xeon).", "VASP, SCAN single point for the elastic constants, 2 runs (32 atoms, 24 k-points): 8.2 to 13 min each on 16 vCPUs (AMD EPYC).", "Together these used 362 vCPU-hours."]}}